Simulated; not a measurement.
{"formula": "La6Mg23P", "space_group": "Fm-3m", "property": "Raman spectrum", "method": {"name": "harmonic modes at Γ, from force constants by perturbation theory in r²SCAN", "program": "The DFT code, with our own scripts for the modes and their symmetries", "known_error": "In our tests on 8 metals, half of 23 measured Raman lines were met within 2.1%, but three were 13 to 15% off."}, "notes": ["Only a few kinds of bond are examined in naming a mode's motion, so it may also stretch others.", "The lines' areas aren't calculated.", "The k-points can move a metal's low modes far: in our tests a denser mesh raised one by half in one metal, and made a large imaginary one real in another."], "caution": "Some of these results are doubtful; see the notes after them.", "structure": {"cell": {"a": 14.628}, "sites": [["La", "24e", 0.2979, 0, 0], ["Mg", "4a", 0, 0, 0], ["Mg", "24d", 0, 0.25, 0.25], ["Mg", "32f", 0.1221, 0.1221, 0.1221], ["Mg", "32f", 0.3272, 0.3272, 0.3272], ["P", "4b", 0.5, 0.5, 0.5]], "relaxed_in": "r²SCAN", "starting_structure": "a measured one from the Crystallography Open Database"}, "values": {"lines_allowed_by_symmetry": 11, "strongest_line_cm-1": null, "strongest_line_percent_of_area": null, "strongest_line_efficiency_1e-9_per_cm_per_sr": null, "total_efficiency_1e-9_per_cm_per_sr": null, "lines": [{"frequency_cm-1": 81, "symmetry": "T2g", "kinetic_energy_and_motion": "La 92%; bends La₆P groups"}, {"frequency_cm-1": 82, "symmetry": "Eg", "kinetic_energy_and_motion": "La 93%; stretches La–P antisymmetrically"}, {"frequency_cm-1": 99, "symmetry": "A1g", "kinetic_energy_and_motion": "La 99%; stretches La–P symmetrically"}, {"frequency_cm-1": 150, "symmetry": "T2g", "kinetic_energy_and_motion": "Mg 92%"}, {"frequency_cm-1": 169, "symmetry": "T2g", "kinetic_energy_and_motion": "Mg 100%"}, {"frequency_cm-1": 169, "symmetry": "Eg", "kinetic_energy_and_motion": "Mg 93%"}, {"frequency_cm-1": 182, "symmetry": "T2g", "kinetic_energy_and_motion": "Mg 100%"}, {"frequency_cm-1": 190, "symmetry": "A1g", "kinetic_energy_and_motion": "Mg 100%"}, {"frequency_cm-1": 215, "symmetry": "A1g", "kinetic_energy_and_motion": "Mg 100%"}, {"frequency_cm-1": 227, "symmetry": "Eg", "kinetic_energy_and_motion": "Mg 100%"}, {"frequency_cm-1": 237, "symmetry": "T2g", "kinetic_energy_and_motion": "Mg 100%"}], "optical_modes_by_where_symmetry_allows_them": {"Raman": "3A1g + 3Eg + 5T2g", "infrared": "10T1u", "neither Raman nor infrared": "3A2u + 3Eu + 3T1g + 5T2u"}}, "ground_state": {"method": "r²SCAN", "program": "dft", "energy_above_hull_meV_per_atom": 0, "magnetic_order": "none"}, "notes_on_the_results": {"notes": ["In r²SCAN the crystal has no gap, so any laser would be in resonance.", "A separate calculation of its harmonic spectrum, by frozen waves, found no imaginary mode at its own wavevectors."]}, "run_times": {"this_property": ["r²SCAN DFPT Γ-point phonons with their ground state (30 atoms, 5×5×5 k-mesh): 68 min on 16 vCPUs (AMD EPYC)."]}}